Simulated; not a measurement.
{"formula": "CuNiMnS4", "space_group": "Imma", "property": "relaxed structure and formation energy", "method": {"name": "r²SCAN", "program": "dft", "known_error": "On magnetic metals in our tests, it missed measured formation enthalpies by 0.08 eV per atom and volumes by 2% on average. Its competing phases and elements may have used any of our builds. Put on one zero, their energies agreed within 0.13 meV per atom in nine of ten, but about one magnetic run in fifty ended in another state."}, "notes": ["A learned potential took the relaxation's first steps, and DFT finished it. No distortion of lower symmetry was looked for, except any that an order of spins or orbitals brings, so the crystal may be unstable against one.", "The hull is built from a list of measured and predicted phases of these elements, in the same method. Most of those were relaxed by a learned potential and then loosely by DFT, which in a few left the potential's cell as it was.", "In our tests the cohesive energies of 22 transition metals missed by 0.4 eV per atom on average, and a compound carries its elements' errors in proportion.", "The states at the Fermi level are averaged over about 0.1 eV.", "A label such as S1 counts that element's sites, in the structure's order.", "Our list of phases has no other structure of this formula, so none was compared.", "Without a U, r²SCAN can turn an insulating sulfide or selenide with moments into a metal, as r²SCAN did GaV₄S₈ in our tests, though most such metals had no gap in HSE06 either.", "r²SCAN can give a metal moments that are too large, or that the real one lacks, and can choose the wrong order."], "structure": {"cell": {"a": 6.83, "b": 6.876, "c": 9.62}, "sites": [["Cu", "4e", 0, 0.25, 0.6225], ["Ni", "4a", 0, 0, 0], ["Mn", "4c", 0.25, 0.25, 0.25], ["S", "8h", 0, 0.0171, 0.2404], ["S", "8i", 0.2295, 0.25, 0.0094]], "relaxed_in": "r²SCAN", "before_relaxation": {"source": "a calculated one from the Alexandria database", "space_group": "Imma", "cell": {"a": 6.743, "b": 6.927, "c": 9.638}, "sites": [["Cu", "4e", 0, 0.25, 0.6264], ["Ni", "4a", 0, 0, 0], ["Mn", "4c", 0.25, 0.25, 0.25], ["S", "8h", 0, 0.0194, 0.2387], ["S", "8i", 0.2276, 0.25, 0.011]]}}, "values": {"formation_energy_eV_per_atom": -0.608, "energy_above_hull_meV_per_atom": 2, "cohesive_energy_eV_per_atom": 3.98, "band_gap_eV": 0.0, "states_at_fermi_level_per_eV_per_atom": 0.31, "unenhanced_sommerfeld_coefficient_mJ_per_K2_per_mol_of_atoms": 0.72, "density_g_per_cm3": 4.49, "volume_Å3_per_atom": 16.14, "magnetic_order": "ferrimagnetic", "kind_of_order_is_decided_in_this_method": true, "net_moment_μB_per_formula_unit": 1.99, "dimensions_of_bonding": 3, "is_polar": false, "nearest_neighbours_Å": {"Cu–S": 2.24, "Mn–S": 2.32, "Ni–S": 2.32}, "neighbours": {"Cu": "4 S (2 at 2.24 and 2 at 2.26 Å) [CuS₄ tetrahedron]", "Ni": "6 S (2 at 2.32 and 4 at 2.33 Å) [NiS₆ octahedron, angles 85 to 95°]", "Mn": "6 S (2 at 2.32 and 4 at 2.34 Å) [MnS₆ octahedron, angles 85 to 95°]", "S1": "1 Cu at 2.26 Å, 1 Ni at 2.32 Å and 2 Mn at 2.34 Å", "S2": "1 Cu at 2.24 Å, 1 Mn at 2.32 Å and 2 Ni at 2.33 Å"}, "shortest_distances_of_other_pairs_Å": {"Ni–Mn": 3.41, "Mn–Mn": 3.42, "Ni–Ni": 3.44, "Cu–Mn": 3.97}, "lowest_mixture_of_other_formulas": [{"formula": "CuMn2S4", "space_group": "Fd-3m", "share_of_atoms": 0.5, "formation_energy_eV_per_atom": -0.788, "structure_is_by_analogy": true}, {"formula": "CuNi2S4", "space_group": "Fd-3m", "share_of_atoms": 0.5, "formation_energy_eV_per_atom": -0.431, "structure_is_by_analogy": true}], "energy_above_that_mixture_meV_per_atom": 2}, "notes_on_the_results": {"notes": ["Through its 4 S, Cu shares corners with 6 Ni and 6 Mn. Through its 6 S, Ni shares edges with 2 Ni and 4 Mn, and corners with 6 Cu. Through its 6 S, Mn shares edges with 4 Ni and 2 Mn, and corners with 6 Cu.", "The formation energy is relative to fcc Cu, ferromagnetic fcc Ni, antiferromagnetic δ-Mn (lower in r²SCAN than its usual form) and orthorhombic S₈."]}, "run_times": {"relaxation_and_ground_state": ["The learned potential PET-OMat, first guess at the structure, which DFT may not use (14 atoms): 9 s on 4 vCPUs (AMD EPYC).", "r²SCAN single point, 2 runs (14 atoms): 13 s (192 k-points, light settings) and 16 s (48 k-points, spin-polarised) on 4 vCPUs (AMD EPYC).", "r²SCAN single point, 14 runs (spin-polarised): from 9 s (14 atoms, 192 k-points, light settings) to 47 s (14 atoms, 392 k-points) on 16 vCPUs (AMD EPYC), summing to 6.5 min.", "r²SCAN relaxation (14 atoms, 192 k-points, spin-polarised, 7 steps): 2.2 min on 16 vCPUs (AMD EPYC).", "r²SCAN relaxation, 2 runs (14 atoms, 192 k-points, spin-polarised): 26 s (5 steps) and 44 s (6 steps) on 16 vCPUs (AMD EPYC).", "r²SCAN single point with band energies (14 atoms, 384 k-points, bands at 176 k-points, spin-polarised): 39 s on 16 vCPUs (AMD EPYC).", "Together these used 2.8 vCPU-hours."]}}